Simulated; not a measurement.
{"formula": "La6ScAg5", "space_group": "Cmmm", "property": "electric field gradients and quadrupole couplings", "method": {"name": "r²SCAN", "program": "dft", "known_error": "In our tests on 74 crystals, 83 quadrupole couplings of various elements lay typically 10% from the measured ones, and within 25% four times in five, though small ones can be far off."}, "notes": ["The gradients are for atoms at rest. Vzz is the tensor's principal value of largest size. A coupling is the size of eQVzz/h, for the isotope's tabulated quadrupole moment Q (Stone, IAEA, INDC(NDS)-0833, 2021). A site's number counts its element's sites in the structure's order."], "caution": "Some of these results are doubtful; see the notes after them.", "structure": {"cell": {"a": 5.34, "b": 16.53, "c": 7.675}, "sites": [["La", "4k", 0, 0, 0.2713], ["La", "8n", 0, 0.3253, 0.2432], ["Sc", "2b", 0.5, 0, 0], ["Ag", "2c", 0.5, 0, 0.5], ["Ag", "4i", 0, 0.1413, 0], ["Ag", "4j", 0, 0.1681, 0.5]], "relaxed_in": "r²SCAN", "starting_structure": "a calculated one from the Alexandria database"}, "values": {"sites": {"La1": {"Vzz_1e21_V_per_m2": -6.82, "asymmetry": 0.23, "isotope": "139La", "quadrupole_coupling_size_MHz": 34.0, "highest_NQR_line_MHz": 7.24}, "La2": {"Vzz_1e21_V_per_m2": 2.2, "asymmetry": 0.05, "isotope": "139La", "quadrupole_coupling_size_MHz": 11.0, "highest_NQR_line_MHz": 2.35}, "Sc": {"Vzz_1e21_V_per_m2": 2.06, "asymmetry": 1.0, "isotope": "45Sc", "quadrupole_coupling_size_MHz": 11.0, "highest_NQR_line_MHz": 2.1}, "Ag1": {"Vzz_1e21_V_per_m2": 7.3, "asymmetry": 0.83}, "Ag2": {"Vzz_1e21_V_per_m2": 8.26, "asymmetry": 0.13}, "Ag3": {"Vzz_1e21_V_per_m2": 1.35, "asymmetry": 0.46}}}, "ground_state": {"method": "r²SCAN", "program": "dft", "energy_above_hull_meV_per_atom": 50, "magnetic_order": "none"}, "notes_on_the_results": {"notes": ["At La1, La2, Ag1, Ag2 and Ag3, a coarser mesh of k-points may change the gradient by up to a quarter, or by 0.04 × 10²¹ V/m² where it is small.", "Where the asymmetry is near 1, Vzz's sign and axis say little."]}, "run_times": {"this_property": ["r²SCAN single point with electric field gradients, 2 runs (12 atoms): 16 s (270 k-points) and 22 s (560 k-points) on 16 vCPUs (AMD EPYC)."]}}